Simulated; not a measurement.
{"material": "amorphous Hf₅₂Al₃₃Si₁₅ oxide", "family": "amorphous high-κ oxides", "design": {"base": "Hf", "second": "Si", "second_percent": 15, "third": "Al", "third_percent": 33, "fourth": null, "fourth_percent": 0, "nitrogen": 0}, "nominal_atomic_percent": {"Al": 11.64, "Hf": 18.34, "O": 64.73, "Si": 5.29}, "method": "One cell of this glass, which learned potentials quenched from the melt and DFT then relaxed. One cell's values scatter about the glass's. Springs kept the hot anions from pairing. So fast a quench leaves more disorder than a real glass has, and the composition may really crystallise or unmix. VASP then calculated the cells in r²SCAN+rVV10 at one k-point, without spin. A cell counts as relaxed if no force is over 0.15 eV/Å. A learned potential proposes how the ions follow a strain or a field, and directions in which it slides are pinned. That can leave one cell's modulus a fifth too high. The moduli are Voigt's averages, an upper bound. Neighbours are counted within 1.32 times the cation's usual distance to its three nearest anions, and their means are over the cations. The mean bond length averages each kind of bond's median. The formation energy is from the elements' crystals and molecules, whose runs had their own cutoff and k-meshes, with no correction. The electrons' responses are plain r²SCAN's. The spectrum is of independent electrons on a finer mesh, with the empty bands raised by HSE06's shift. Tauc's line is fitted where α is 30,000 to 200,000 per cm, and no gap is given where it ends well below the cells' lowest transitions. The index is at 633 nm, from ε∞ in a finite field, with that spectrum's dispersion.", "check_against_measurements": {"summary": "Against measurements on dense films and bulk glasses of oxides and oxynitrides, this method's mean error, and its root-mean-square error in a change, were: density 1% low and 5% (45 cases); Young's modulus 18% low and 21% (29 cases); index 1% high and 3% (34 cases); dielectric constant κ 3% low and 37% (76 cases); Tauc gap 13% low and 23% (31 cases, and 1 with no value). Over amorphous materials of all sorts, they were 1% high and 2% for 50 bond lengths, and 1% high and 13% for 53 coordination numbers. No formation energy or thermal conductivity was compared.", "properties": {"density": {"bar": "met", "least_change_taken_as_resolved": "12%"}, "Young's modulus": {"bar": "missed, with an error in a change of 21% (23% among films), against a bar of 11% and 64% for predicting no change", "least_change_taken_as_resolved": "26%"}, "refractive index": {"bar": "missed, with an error in a change of 4.1% among films, against a bar of 3.5% and 19% for predicting no change", "least_change_taken_as_resolved": "7%"}, "dielectric constant κ": {"bar": "missed, with an error in a change of 37% (45% among films), against a bar of 15% and 90% for predicting no change", "least_change_taken_as_resolved": "57%"}, "Tauc gap": {"bar": "missed, with an error in a change of 23%, against a bar of 9% and 39% for predicting no change", "least_change_taken_as_resolved": "26%"}, "mean bond length": {"bar": "missed, with an error in a change of 2.7% among films, against a bar of 2% and 22% for predicting no change", "least_change_taken_as_resolved": "4%"}, "mean coordination number": {"bar": "missed, with an error in a change of 13% (15% among films), against a bar of 10% and 69% for predicting no change", "least_change_taken_as_resolved": "17%"}}}, "atoms_in_the_cell": {"Al": 10, "Hf": 18, "O": 63, "Si": 6}, "density_g_per_cm3": 6.778, "youngs_modulus_gpa": 137.764, "mean_coordination": 5.5, "mean_bond_length_angstrom": 1.97, "formation_energy_ev_per_atom": -3.459, "bulk_modulus_gpa": 128.488, "shear_modulus_gpa": 52.132, "failures": [], "structure_from_the_learned_potential": {"cubic_cell_side_angstrom": 10.475, "positions_angstrom": {"Al": [[1.671, 2.71, 7.567], [7.113, 1.657, 6.938], [3.893, 1.505, 9.62], [7.913, 9.727, 0.005], [3.223, 8.778, 9.467], [6.979, 2.108, 9.929], [4.737, 2.887, 7.414], [0.33, 9.543, 0.044], [8.704, 3.523, 2.341], [1.909, 5.661, 8.818]], "Hf": [[4.262, 1.549, 4.646], [10.232, 0.506, 2.776], [5.088, 9.751, 7.179], [8.782, 5.82, 4.544], [3.708, 6.684, 1.246], [5.233, 9.848, 1.783], [0.979, 3.296, 4.118], [8.48, 8.228, 2.422], [0.803, 0.121, 5.851], [5.527, 7.491, 4.784], [0.65, 6.306, 1.577], [2.589, 1.282, 1.852], [2.883, 5.139, 5.744], [6.717, 5.146, 0.615], [8.209, 8.924, 7.375], [2.756, 8.665, 4.093], [0.924, 3.579, 0.251], [9.122, 6.705, 9.599]], "O": [[1.199, 10.396, 1.378], [5.906, 6.01, 7.486], [0.68, 2.315, 2.173], [3.588, 5.263, 8.011], [9.556, 4.058, 3.952], [1.9, 5.068, 4.048], [10.104, 6.946, 5.433], [5.403, 2.493, 9.207], [4.044, 3.483, 5.863], [9.247, 9.903, 1.248], [6.516, 3.464, 7.17], [10.119, 2.178, 10.118], [2.255, 5.09, 1.146], [7.507, 3.323, 0.638], [9.789, 6.792, 2.968], [8.175, 5.346, 6.387], [0.055, 1.493, 4.592], [2.182, 7.463, 2.412], [1.519, 8.639, 6.173], [0.374, 5.713, 9.923], [8.047, 6.513, 0.884], [4.312, 0.881, 0.833], [6.92, 8.811, 1.34], [0.958, 9.699, 3.911], [6.067, 0.415, 3.502], [1.497, 6.209, 7.146], [3.241, 2.233, 8.093], [8.203, 2.005, 8.447], [5.111, 5.211, 1.987], [5.418, 2.963, 3.598], [7.36, 4.658, 2.837], [7.429, 7.311, 3.907], [9.894, 7.613, 7.878], [1.407, 3.589, 6.082], [2.757, 6.917, 9.835], [9.438, 10.282, 9.293], [3.569, 10.386, 3.118], [7.71, 1.485, 5.334], [1.387, 3.934, 8.777], [8.53, 9.939, 3.676], [2.538, 2.338, 0.139], [4.373, 7.954, 8.18], [6.821, 0.557, 0.175], [4.071, 10.327, 8.831], [5.566, 5.466, 4.614], [0.371, 1.464, 7.646], [5.298, 1.33, 6.531], [10.235, 7.86, 0.537], [3.509, 6.99, 5.144], [9.473, 9.922, 6.395], [7.764, 5.179, 9.031], [1.601, 9.357, 9.384], [2.808, 2.419, 3.509], [8.418, 1.796, 2.787], [7.85, 8.32, 9.331], [4.72, 8.021, 2.98], [4.406, 9.32, 5.339], [9.977, 4.492, 1.472], [4.118, 8.608, 0.564], [6.941, 10.455, 7.726], [6.579, 8.341, 6.353], [5.203, 6.068, 10.043], [2.655, 0.866, 5.745]], "Si": [[0.536, 7.422, 6.648], [7.123, 4.945, 7.499], [9.692, 1.364, 8.82], [4.682, 6.373, 8.504], [7.597, 0.84, 3.885], [5.773, 4.481, 3.366]]}}, "structure_relaxed_by_dft": {"cubic_cell_side_angstrom": 10.451, "positions_angstrom": {"Al": [[1.673, 2.698, 7.541], [7.096, 1.662, 6.923], [3.887, 1.516, 9.601], [7.876, 9.691, 0.001], [3.197, 8.76, 9.444], [6.965, 2.103, 9.917], [4.725, 2.897, 7.395], [0.318, 9.519, 0.038], [8.678, 3.512, 2.331], [1.904, 5.647, 8.808]], "Hf": [[4.26, 1.534, 4.631], [10.209, 0.49, 2.764], [5.064, 9.743, 7.164], [8.756, 5.802, 4.522], [3.706, 6.67, 1.241], [5.227, 9.833, 1.768], [0.97, 3.283, 4.096], [8.457, 8.187, 2.4], [0.804, 0.121, 5.852], [5.515, 7.485, 4.777], [0.663, 6.286, 1.586], [2.584, 1.279, 1.849], [2.867, 5.132, 5.73], [6.706, 5.133, 0.609], [8.185, 8.92, 7.371], [2.751, 8.646, 4.076], [0.922, 3.566, 0.248], [9.105, 6.687, 9.577]], "O": [[1.199, 10.36, 1.366], [5.901, 6.007, 7.451], [0.684, 2.302, 2.166], [3.585, 5.246, 8.008], [9.516, 4.034, 3.949], [1.878, 5.069, 4.026], [10.083, 6.935, 5.413], [5.398, 2.506, 9.192], [4.04, 3.49, 5.846], [9.223, 9.872, 1.226], [6.505, 3.461, 7.146], [10.097, 2.144, 10.109], [2.266, 5.063, 1.138], [7.503, 3.309, 0.651], [9.77, 6.764, 2.967], [8.188, 5.343, 6.385], [0.068, 1.48, 4.577], [2.184, 7.45, 2.409], [1.516, 8.62, 6.165], [0.364, 5.675, 9.903], [8.043, 6.491, 0.895], [4.31, 0.897, 0.831], [6.893, 8.771, 1.329], [0.958, 9.674, 3.905], [6.055, 0.403, 3.499], [1.495, 6.196, 7.136], [3.24, 2.23, 8.071], [8.181, 2.013, 8.429], [5.094, 5.194, 1.979], [5.418, 2.947, 3.583], [7.344, 4.661, 2.824], [7.408, 7.296, 3.894], [9.865, 7.594, 7.864], [1.409, 3.579, 6.061], [2.71, 6.916, 9.838], [9.392, 10.244, 9.244], [3.566, 10.364, 3.105], [7.703, 1.488, 5.324], [1.388, 3.92, 8.753], [8.515, 9.912, 3.658], [2.532, 2.326, 0.129], [4.346, 7.939, 8.163], [6.798, 0.554, 0.191], [4.052, 10.31, 8.82], [5.563, 5.457, 4.608], [0.365, 1.466, 7.625], [5.289, 1.335, 6.514], [10.218, 7.832, 0.535], [3.502, 6.976, 5.134], [9.451, 9.903, 6.378], [7.734, 5.159, 9.023], [1.574, 9.346, 9.331], [2.804, 2.415, 3.509], [8.404, 1.789, 2.775], [7.821, 8.287, 9.317], [4.712, 8.005, 2.966], [4.397, 9.302, 5.319], [9.964, 4.473, 1.483], [4.099, 8.6, 0.558], [6.915, 10.447, 7.73], [6.555, 8.338, 6.352], [5.192, 6.068, 10.02], [2.662, 0.858, 5.748]], "Si": [[0.531, 7.406, 6.635], [7.119, 4.936, 7.48], [9.664, 1.357, 8.797], [4.685, 6.364, 8.474], [7.585, 0.837, 3.876], [5.759, 4.473, 3.357]]}}, "run_times": ["melt and quench on the learned potential PET-MAD-S 1.6 (with VASP's single points, to correct its pressure), 6 runs (97 to 102 atoms): 6,352 to 9,138 s each on 4 vCPUs (AMD EPYC).", "r²SCAN+rVV10 relaxation in VASP, 6 runs (97 to 102 atoms): 208 to 1,040 s each on 16 vCPUs (AMD EPYC, Intel Xeon).", "r²SCAN response to a field in VASP, 4 runs (99 to 102 atoms): 1,426 to 2,015 s each on 16 vCPUs (AMD EPYC).", "r²SCAN+rVV10 force constants in VASP, 4 runs (99 to 102 atoms): 504 to 918 s each on 16 vCPUs (AMD EPYC).", "r²SCAN+rVV10 elastic constants in VASP, 6 runs (97 to 102 atoms): 820 to 1,168 s each on 16 vCPUs (AMD EPYC).", "HSE06 levels in VASP, 4 runs (99 to 102 atoms): 141 to 249 s each on 16 vCPUs (AMD EPYC, Intel Xeon).", "r²SCAN optical spectrum in VASP, 4 runs (99 to 102 atoms): 407 to 681 s each on 16 vCPUs (AMD EPYC)."]}